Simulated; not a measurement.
{"formula": "Sr2FeAs2O6", "space_group": "C2/m", "property": "magnetic ground state among collinear orders", "method": {"name": "r²SCAN+U (U = 2.5 eV on Fe)", "program": "dft", "known_error": "On oxides and halides with a U in our tests, it told rightly whether a magnet has a net moment or is an antiferromagnet in 158 of 184, missed measured ordered moments by 0.3 μB on average, and gave an order to 10 of 11 that really have none. Its competing phases and elements may have used any of our builds. Put on one zero, their energies agreed within 0.13 meV per atom in nine of ten, but about one magnetic run in fifty ended in another state."}, "notes": ["The moments are spins alone, and a site's is that within a sphere whose radius is about 0.4 of its atom's shortest bond.", "A label such as O1 counts that element's sites, in the structure's order.", "In our tests on oxides, the gap in r²SCAN with a U missed measured ones by 0.5 eV on average, and was about as often too wide as too narrow."], "caution": "Some of these results are doubtful; see the notes after them.", "structure": {"cell": {"a": 8.45, "b": 5.856, "c": 6.767, "beta": 110.25}, "sites": [["Sr", "4i", 0.207, 0, 0.6463], ["Fe", "2a", 0, 0, 0], ["As", "4i", 0.396, 0, 0.2651], ["O", "4i", 0.2458, 0, 0.0159], ["O", "8j", 0.0302, 0.2603, 0.271]], "relaxed_in": "r²SCAN+U (U = 2.5 eV on Fe)", "starting_structure": "a calculated one from the Alexandria database"}, "values": {"magnetic_order": "ferromagnetic", "kind_of_order_is_decided_in_this_method": false, "net_moment_μB_per_formula_unit": 4.0, "magnetisation_T": 0.3, "site_moments_μB": {"Fe": 3.43, "O1": 0.03}, "list_of_orders": [{"order": "spins opposed in none of the Fe–Fe pairs at 5.14 Å and all at 6.77 Å", "energy_meV_per_magnetic_atom": -0.1}, {"order": "parallel spins", "energy_meV_per_magnetic_atom": 0}, {"order": "spins opposed in half of the Fe–Fe pairs at 5.14 Å and none at 6.77 Å", "energy_meV_per_magnetic_atom": 0.1}, {"order": "spins opposed in half of the Fe–Fe pairs at 5.14 Å and all at 6.77 Å", "energy_meV_per_magnetic_atom": 0.5}, {"order": "spins opposed in all of the Fe–Fe pairs at 5.14 Å and all at 6.77 Å", "energy_meV_per_magnetic_atom": 0.9}]}, "ground_state": {"method": "r²SCAN+U", "program": "dft", "energy_above_hull_meV_per_atom": 157}, "notes_on_the_results": {"notes": ["By their coarse meshes of k-points, the list's energies can be several meV off.", "The magnetic order is undecided, since the lowest states are too close to rank with confidence. One of them has opposed spins and no net moment, and the values are for another.", "No state is clearly lower than this one, of those found from seven collinear starts. The list's distances and energies, per Fe, are from rougher runs with fewer k-points, on the structure relaxed from parallel spins. With the full k-points, and relaxed only where that promised a gain, the best other state lies 0.1 meV per Fe lower. That is so slight that parallel spins are shown by convention. The gap depends on the order: in r²SCAN+U and on the same k-points, another state, with opposed spins and no net moment, has a gap that is 0.14 eV wider. The list leaves out further states, from +1.1 up.", "The electrons with a U may settle in several states, and this is the lowest that a search found in this cell."]}}